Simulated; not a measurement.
{"formula": "ZnGeTeO6", "space_group": "P312", "property": "Pockels effect", "method": {"name": "r²SCAN perturbation theory for χ⁽²⁾, the Raman tensors, the Born charges and the vibrations at Γ, in a clamped cell at 0 K and at low optical frequency", "program": "The DFT code, with our own scripts for combining those by Veithen, Gonze and Ghosez's formula", "known_error": "In our tests on ten bulk crystals with gaps over 1.5 eV in r²SCAN, a main entry was typically 16% from the measured one and 0.6 to 1.3 times it, but three or four times off against films of AlN and GaN, and other entries were rougher."}, "notes": ["r is in Voigt's notation, with x along a and z along c. Symmetry gives the entries that aren't listed, and all change sign in the inverted crystal.", "Each largest value is over all polarisations of the light and directions of the field. The field's sense, which isn't given, is the one that makes r positive, and its parts' signs follow that.", "A field E changes the refractive index n by −n³rE/2.", "r²SCAN can make the gap of an oxide of Zn far too narrow and the electrons' response too large, as in our tests it made ZnO's d₃₃ three times what Zu et al. (arXiv:2304.14532) measured.", "The values leave out spin–orbit coupling.", "The remaining notes are on the crystal's structure and ground state.", "The gap in r²SCAN is typically 20 to 30% too narrow, by our tests."], "values": {"largest_r_pm_per_V": 0.63, "largest_n3r_pm_per_V": 5.14, "largest_n3r_over_the_permittivity_along_the_field_pm_per_V": 0.4, "of_the_largest_r": {"light_polarised": "at θ = 72° from z and φ = 0° from x", "field": "at θ = 90° from z and φ = 90° from x", "electrons_part_pm_per_V": 0.25, "ions_part_pm_per_V": 0.38, "clamped_permittivity_along_the_field": 12.9, "vibrations_that_give_most": [{"frequency_cm-1": 143, "part_pm_per_V": 0.23, "kinetic_energy": "82% on Zn"}, {"frequency_cm-1": 343, "part_pm_per_V": 0.2, "kinetic_energy": "82% on O and 13% on Ge"}, {"frequency_cm-1": 691, "part_pm_per_V": -0.08, "kinetic_energy": "95% on O"}]}, "r_pm_per_V": {"r22": 0.56, "r41": 0.21}, "electrons_parts_pm_per_V": {"r22": 0.28, "r41": 0.0}, "ions_parts_pm_per_V": {"r22": 0.28, "r41": 0.21}, "refractive_indices_for_light_polarised": {"across c": 2.025, "along c": 1.87}}, "structure": {"cell": {"a": 4.981, "c": 4.516}, "sites": [["Zn", "1a", 0, 0, 0], ["Ge", "1d", "1/3", "2/3", 0.5], ["Te", "1f", "2/3", "1/3", 0.5], ["O", "6l", 0.0047, 0.3598, 0.7306]], "relaxed_in": "r²SCAN", "starting_structure": "a calculated one, made by putting other elements into a structure from the Materials Project or the Crystallography Open Database and relaxing it with the learned potential PET-OMat"}, "ground_state": {"method": "r²SCAN", "program": "dft", "energy_above_hull_meV_per_atom": 9, "magnetic_order": "none"}, "notes_on_the_results": {"notes": ["The electrons' response keeps r²SCAN's own gap, which is about 2.7 eV on its k-mesh, though a mesh can miss the band edges. The cell is clamped, as above its acoustic resonances, so the part that a piezoelectric strain adds is left out.", "The product n³r is largest for about the same light and field as r.", "The ratio of n³r to the clamped permittivity along the field is largest for about the same light and field as r."]}, "run_times": {"this_property": ["r²SCAN DFPT Raman tensors and χ⁽²⁾ with their ground state (9 atoms, 5×5×5 k-mesh, further k-points of its own for the field's response): 42 s on 16 vCPUs (AMD EPYC).", "r²SCAN DFPT Γ-point phonons, permittivity and Born charges with their ground state (9 atoms, 150 k-points, further k-points of its own for the field's response): 21 s on 16 vCPUs (AMD EPYC).", "Together these used 17 vCPU-minutes."]}}